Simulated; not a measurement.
{"formula": "Na2YHgF8", "space_group": "P-1", "property": "electric field gradients and quadrupole couplings", "method": {"name": "r²SCAN", "program": "dft", "known_error": "These runs use the DFT code's usual PAW data, as the ground state did."}, "notes": ["The gradients are for atoms at rest. Vzz is the tensor's principal value of largest size. A coupling is the size of eQVzz/h, for the isotope's tabulated quadrupole moment Q (Stone, IAEA, INDC(NDS)-0833, 2021). A site's number counts its element's sites in the structure's order.", "Spin–orbit coupling is left out, which can move the gradients at and beside Hg. In our tests it moved some heavy elements' by next to nothing, and Bi's in Bi₂Se₃ by over half.", "We haven't compared a gradient at Hg with measurement, so the known error doesn't cover it.", "The gradients are those of the magnetic state, whose order, uneven filling of the orbitals or slight distortion can give a site a gradient or an asymmetry that the structure's symmetry forbids. Where it makes a site's atoms differ, the largest is given. An NQR line leaves out the hyperfine field of that order, which would split it.", "The remaining notes are on the crystal's structure and ground state.", "r²SCAN can choose the wrong magnetic order, or give one to a crystal that really has none."], "caution": "Some of these results are doubtful; see the notes after them.", "structure": {"cell": {"a": 3.815, "b": 5.432, "c": 7.742, "alpha": 86.8, "beta": 90.1, "gamma": 87.43}, "sites": [["Na", "2i", 0.4987, 0.503, 0.2469], ["Y", "1a", 0, 0, 0], ["Hg", "1b", 0, 0, 0.5], ["F", "2i", 0.0205, 0.2621, 0.7741], ["F", "2i", 0.0334, 0.2091, 0.2623], ["F", "2i", 0.4381, 0.7593, 0.4887], ["F", "2i", 0.4983, 0.7703, 0.9759]], "relaxed_in": "r²SCAN", "starting_structure": "a calculated one from the Alexandria database"}, "values": {"sites": {"Na": {"Vzz_1e21_V_per_m2": 0.45, "asymmetry": 0.57, "isotope": "23Na", "quadrupole_coupling_size_MHz": 1.14, "highest_NQR_line_MHz": 0.598}, "Y": {"Vzz_1e21_V_per_m2": 8.88, "asymmetry": 0.65}, "Hg": {"Vzz_1e21_V_per_m2": -9.96, "asymmetry": 0.1, "Vzz_axis": "at 33° to its shortest bond (to F)", "isotope": "201Hg", "quadrupole_coupling_size_MHz": 93.2, "highest_NQR_line_MHz": 46.7}, "F1": {"Vzz_1e21_V_per_m2": -1.88, "asymmetry": 0.95}, "F2": {"Vzz_1e21_V_per_m2": 15.9, "asymmetry": 0.19}, "F3": {"Vzz_1e21_V_per_m2": 18.2, "asymmetry": 0.15}, "F4": {"Vzz_1e21_V_per_m2": 2.69, "asymmetry": 0.68}}}, "ground_state": {"method": "r²SCAN", "program": "dft", "energy_above_hull_meV_per_atom": 47, "magnetic_order": "antiferromagnetic", "kind_of_order_is_decided_in_this_method": false}, "notes_on_the_results": {"notes": ["Where the asymmetry is near 1, Vzz's sign and axis say little.", "The remaining notes are on the crystal's structure and ground state.", "The magnetic order is undecided, since the lowest states are too close to rank with confidence.", "The gap depends on the order: in r²SCAN and on the same k-points, another state, with a net moment of 1.0 μB per formula unit, has a gap that is 0.10 eV narrower.", "At its size, the gap in r²SCAN is typically 20 to 40% too narrow, by our tests, and can be under half the real one."]}, "run_times": {"this_property": ["r²SCAN single point with electric field gradients (24 atoms, 120 k-points, spin-polarised): 64 s on 16 vCPUs (Intel Xeon)."]}}